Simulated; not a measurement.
{"formula": "Rb3Li2AuF9", "space_group": "P-3m1", "property": "band gap", "method": {"name": "HSE06, without phonons or spin–orbit coupling, but for the values that name the coupling", "program": "dft", "known_error": "We have no test on such magnets, and in our tests on 44 magnetic insulators of 3d metals HSE06 missed the measured gap by 0.7 eV on average."}, "notes": ["Whether the gap is direct is judged in the zone of the magnetic cell, which is twice as large as the crystal's primitive cell and folds its bands.", "That is with the moments along c, and is only an estimate, since a magnet's band edges may be other states in the two methods.", "The remaining notes are on the crystal's structure and ground state.", "r²SCAN can choose the wrong magnetic order, or give one to a crystal that really has none."], "caution": "The crystal's structure or ground state is in some doubt; see the notes after the results.", "structure": {"cell": {"a": 5.91, "c": 7.518}, "sites": [["Rb", "1a", 0, 0, 0], ["Rb", "2d", "1/3", "2/3", 0.3097], ["Li", "2d", "1/3", "2/3", 0.907], ["Au", "1b", 0, 0, 0.5], ["F", "3e", 0.5, 0, 0], ["F", "6i", 0.1606, 0.8394, 0.6537]], "relaxed_in": "r²SCAN", "starting_structure": "a calculated one from the Alexandria database"}, "values": {"band_gap_eV": 2.05, "gap_type": "indirect, but nearly direct", "least_direct_gap_eV": 2.07, "band_gap_with_spin_orbit_eV": 2.03, "sizes_of_the_largest_moments_within_atomic_spheres_μB": {"Au": 0.41, "F": 0.14}}, "ground_state": {"method": "r²SCAN", "program": "dft", "energy_above_hull_meV_per_atom": 30, "band_gap_eV": 0.67, "band_gap_with_spin_orbit_eV": 0.66, "magnetic_order": "antiferromagnetic"}, "notes_on_the_results": {"notes": ["The gap with spin–orbit coupling is HSE06's, less the 0.02 eV that the coupling takes from the gap in r²SCAN on this structure.", "The remaining notes are on the crystal's structure and ground state.", "A distortion to a lower symmetry strains the crystal by up to 0.4% and shifts atoms by up to 0.09 Å, which is averaged out in the structure that is given."]}, "run_times": {"this_property": ["HSE06 single point with band energies (30 atoms, 18 k-points, bands at 7 k-points, spin-polarised): 2.3 min on 16 vCPUs (Intel Xeon)."]}}